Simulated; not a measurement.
{"formula": "YTaCo", "space_group": "P4/nmm", "property": "magnetic ground state among collinear orders", "method": {"name": "r²SCAN", "program": "dft", "known_error": "On metals of V to Ni other than oxides and halides in our tests, it told rightly whether a magnet has a net moment or is an antiferromagnet in 82 of 96, made strong magnets' net moments 14% too large on average, and gave moments to 13 of 22 that have no magnetic order. Its competing phases and elements may have used any of our builds. Put on one zero, their energies agreed within 0.13 meV per atom in nine of ten, but about one magnetic run in fifty ended in another state."}, "notes": ["The values leave out spin–orbit coupling.", "r²SCAN puts the magnetic metals Cr, Fe and Co too low in energy beside many of their compounds, so one that has been made can seem unstable, most of all where that element is among its competing phases."], "structure": {"origin_choice": 2, "cell": {"a": 4.357, "c": 6.262}, "sites": [["Y", "2c", 0.25, 0.25, 0.3749], ["Ta", "2a", 0.75, 0.25, 0], ["Co", "2c", 0.25, 0.25, 0.8182]], "relaxed_in": "r²SCAN", "starting_structure": "a calculated one from the Alexandria database"}, "values": {"magnetic_order": "none", "kind_of_order_is_decided_in_this_method": true, "net_moment_μB_per_formula_unit": 0.0}, "ground_state": {"method": "r²SCAN", "program": "dft", "energy_above_hull_meV_per_atom": 45}, "notes_on_the_results": {"notes": ["No lower state came from starting with parallel or opposed spins. The first, coarse run had moments, which died in the relaxation."]}}